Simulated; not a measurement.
{"series": "recombinative desorption, as the face changes (reaction: I* + H* → HI(g); crystal: Si; cover of the other sites: H; site's atoms: Ge and Ge)", "what_changes": "the face", "about": "These values are gathered from the members' own records, and the series may have further members that aren't given here. A pair of members is compared in the methods that have both. The methods disagree on it if two put it in opposite orders, each by more than any stated margin, and it's otherwise too close to tell if one is within that margin. Signs are counted likewise. A percentage is null where the mean size is within the margin. Agreement between methods doesn't show that they're right.", "quantities": [{"quantity": "the largest rise on the whole way from the reactants to the products, any desorption included, in eV", "methods_and_checks": [{"for": ["(001)-2×1, at the two atoms of one dimer (Ge–I and Ge–H)", "(110), at two bonded surface atoms (Ge–I and Ge–H)"], "about": "Plane-wave PAW DFT on slabs in the DFT code, with no zero-point terms. A learned potential proposed the structures, r²SCAN+rVV10 converged them, and any other method is a single point on those. This sort of step missed our check against measurements. Against 6 measured barriers to the desorption of H₂ from Si, Ge and diamond, and of HCl and HBr from Ge, with zero-point terms added and the lowest of our mechanisms for each, r²SCAN+rVV10 was off by 0.33 eV on average (15% of their mean size), and too high in 4. On the same structures the error was 0.34 eV (15%) in HSE06-D3(BJ), 0.43 eV (19%) in rev-vdW-DF2, 0.49 eV (21%) in RPBE. Of 8 differences over 0.3 eV between those cases, r²SCAN+rVV10 had the right sign in 8, and was off by 0.63 eV (39%) on average. Most of the references rest on desorption peaks with an assumed prefactor, and are uncertain by about 15%. The largest misses, on diamond, are each for one mechanism. RPBE has no dispersion term, so can put a state that dispersion binds, as it does a large adsorbed molecule, far too high. The methods' agreement is therefore also counted without it. A value “on a cluster” is a hybrid's on the slab, corrected to the named method on a cluster that is cut from it, and so isn't independent of that hybrid's."}, {"for": ["(111), at two neighbouring top atoms (Ge–I and Ge–H)"], "about": "Plane-wave PAW DFT on slabs in the DFT code, with no zero-point terms. A learned potential proposed the structures, r²SCAN+rVV10 converged them, and any other method is a single point on those. This sort of step missed our check against measurements. Against 6 measured barriers to the desorption of H₂ from Si, Ge and diamond, and of HCl and HBr from Ge, with zero-point terms added and the lowest of our mechanisms for each, r²SCAN+rVV10 was off by 0.33 eV on average (15% of their mean size), and too high in 4. On the same structures the error was 0.34 eV (15%) in HSE06-D3(BJ), 0.43 eV (19%) in rev-vdW-DF2, 0.49 eV (21%) in RPBE. Of 8 differences over 0.3 eV between those cases, r²SCAN+rVV10 had the right sign in 8, and was off by 0.63 eV (39%) on average. Most of the references rest on desorption peaks with an assumed prefactor, and are uncertain by about 15%. The largest misses, on diamond, are each for one mechanism. RPBE has no dispersion term, so can put a state that dispersion binds, as it does a large adsorbed molecule, far too high. The methods' agreement is therefore also counted without it."}], "members": [{"member": "(001)-2×1, at the two atoms of one dimer (Ge–I and Ge–H)", "note": "Its own record lists a doubt.", "r²SCAN+rVV10": 2.53, "CCSD(T) on a cluster": 2.56, "HSE06-D3(BJ)": 2.62, "rev-vdW-DF2": 2.23, "ωB97M-V on a cluster": 2.61}, {"member": "(110), at two bonded surface atoms (Ge–I and Ge–H)", "r²SCAN+rVV10": 2.45, "CCSD(T) on a cluster": 2.56, "HSE06-D3(BJ)": 2.56, "rev-vdW-DF2": 2.1, "RPBE": 1.74, "ωB97M-V on a cluster": 2.57}, {"member": "(111), at two neighbouring top atoms (Ge–I and Ge–H)", "note": "No saddle was found.", "r²SCAN+rVV10": 2.81, "HSE06-D3(BJ)": 2.95, "rev-vdW-DF2": 2.71, "RPBE": 2.22}], "agreement": {"margin": 0.03, "all methods but CCSD(T) on a cluster and ωB97M-V on a cluster and RPBE": {"on_each_member's_sign": {"agree": 3, "disagree": 0}, "on_each_pair's_order": {"agree": 3, "disagree": 0}}, "all methods": {"on_each_member's_sign": {"agree": 3, "disagree": 0}, "on_each_pair's_order": {"agree": 2, "disagree": 0, "too_close_to_tell": 1}}, "HSE06-D3(BJ) against r²SCAN+rVV10": {"on_each_member's_sign": {"agree": 3, "disagree": 0}, "on_each_pair's_order": {"agree": 3, "disagree": 0}, "mean_difference": 0.113, "mean_absolute_difference_as_percent_of_the_mean_size": 4.4, "mean_absolute_difference_in_changes_between_members_as_percent_of_their_mean_size": 13.9}, "rev-vdW-DF2 against r²SCAN+rVV10": {"on_each_member's_sign": {"agree": 3, "disagree": 0}, "on_each_pair's_order": {"agree": 3, "disagree": 0}, "mean_difference": -0.25, "mean_absolute_difference_as_percent_of_the_mean_size": 9.6, "mean_absolute_difference_in_changes_between_members_as_percent_of_their_mean_size": 69.4}, "CCSD(T) on a cluster against r²SCAN+rVV10": {"on_each_member's_sign": {"agree": 2, "disagree": 0}, "on_each_pair's_order": {"agree": 0, "disagree": 0, "too_close_to_tell": 1}, "mean_difference": 0.07, "mean_absolute_difference_as_percent_of_the_mean_size": 2.8, "mean_absolute_difference_in_changes_between_members_as_percent_of_their_mean_size": 100.0}, "ωB97M-V on a cluster against r²SCAN+rVV10": {"on_each_member's_sign": {"agree": 2, "disagree": 0}, "on_each_pair's_order": {"agree": 1, "disagree": 0}, "mean_difference": 0.1, "mean_absolute_difference_as_percent_of_the_mean_size": 4.0, "mean_absolute_difference_in_changes_between_members_as_percent_of_their_mean_size": 50.0}, "RPBE against r²SCAN+rVV10": {"on_each_member's_sign": {"agree": 2, "disagree": 0}, "on_each_pair's_order": {"agree": 1, "disagree": 0}, "mean_difference": -0.65, "mean_absolute_difference_as_percent_of_the_mean_size": 24.7, "mean_absolute_difference_in_changes_between_members_as_percent_of_their_mean_size": 33.3}}}, {"quantity": "the reaction energy, in eV", "methods_and_checks": [{"for": ["(001)-2×1, at the two atoms of one dimer (Ge–I and Ge–H)", "(110), at two bonded surface atoms (Ge–I and Ge–H)"], "about": "Plane-wave PAW DFT on slabs in the DFT code, with no zero-point terms. A learned potential proposed the structures, r²SCAN+rVV10 converged them, and any other method is a single point on those. This sort of step missed our check against measurements. Against 6 measured barriers to the desorption of H₂ from Si, Ge and diamond, and of HCl and HBr from Ge, with zero-point terms added and the lowest of our mechanisms for each, r²SCAN+rVV10 was off by 0.33 eV on average (15% of their mean size), and too high in 4. On the same structures the error was 0.34 eV (15%) in HSE06-D3(BJ), 0.43 eV (19%) in rev-vdW-DF2, 0.49 eV (21%) in RPBE. Of 8 differences over 0.3 eV between those cases, r²SCAN+rVV10 had the right sign in 8, and was off by 0.63 eV (39%) on average. Most of the references rest on desorption peaks with an assumed prefactor, and are uncertain by about 15%. The largest misses, on diamond, are each for one mechanism. RPBE has no dispersion term, so can put a state that dispersion binds, as it does a large adsorbed molecule, far too high. The methods' agreement is therefore also counted without it. A value “on a cluster” is a hybrid's on the slab, corrected to the named method on a cluster that is cut from it, and so isn't independent of that hybrid's."}, {"for": ["(111), at two neighbouring top atoms (Ge–I and Ge–H)"], "about": "Plane-wave PAW DFT on slabs in the DFT code, with no zero-point terms. A learned potential proposed the structures, r²SCAN+rVV10 converged them, and any other method is a single point on those. This sort of step missed our check against measurements. Against 6 measured barriers to the desorption of H₂ from Si, Ge and diamond, and of HCl and HBr from Ge, with zero-point terms added and the lowest of our mechanisms for each, r²SCAN+rVV10 was off by 0.33 eV on average (15% of their mean size), and too high in 4. On the same structures the error was 0.34 eV (15%) in HSE06-D3(BJ), 0.43 eV (19%) in rev-vdW-DF2, 0.49 eV (21%) in RPBE. Of 8 differences over 0.3 eV between those cases, r²SCAN+rVV10 had the right sign in 8, and was off by 0.63 eV (39%) on average. Most of the references rest on desorption peaks with an assumed prefactor, and are uncertain by about 15%. The largest misses, on diamond, are each for one mechanism. RPBE has no dispersion term, so can put a state that dispersion binds, as it does a large adsorbed molecule, far too high. The methods' agreement is therefore also counted without it."}], "members": [{"member": "(001)-2×1, at the two atoms of one dimer (Ge–I and Ge–H)", "note": "Its own record lists a doubt.", "r²SCAN+rVV10": 2.53, "CCSD(T) on a cluster": 2.56, "HSE06-D3(BJ)": 2.62, "rev-vdW-DF2": 2.19, "RPBE": 1.79, "ωB97M-V on a cluster": 2.61}, {"member": "(110), at two bonded surface atoms (Ge–I and Ge–H)", "r²SCAN+rVV10": 2.45, "CCSD(T) on a cluster": 2.56, "HSE06-D3(BJ)": 2.56, "rev-vdW-DF2": 2.1, "RPBE": 1.59, "ωB97M-V on a cluster": 2.57}, {"member": "(111), at two neighbouring top atoms (Ge–I and Ge–H)", "r²SCAN+rVV10": 2.81, "HSE06-D3(BJ)": 2.95, "rev-vdW-DF2": 2.71, "RPBE": 2.22}], "agreement": {"margin": 0.03, "all methods but CCSD(T) on a cluster and RPBE and ωB97M-V on a cluster": {"on_each_member's_sign": {"agree": 3, "disagree": 0}, "on_each_pair's_order": {"agree": 3, "disagree": 0}}, "all methods": {"on_each_member's_sign": {"agree": 3, "disagree": 0}, "on_each_pair's_order": {"agree": 2, "disagree": 0, "too_close_to_tell": 1}}, "HSE06-D3(BJ) against r²SCAN+rVV10": {"on_each_member's_sign": {"agree": 3, "disagree": 0}, "on_each_pair's_order": {"agree": 3, "disagree": 0}, "mean_difference": 0.113, "mean_absolute_difference_as_percent_of_the_mean_size": 4.4, "mean_absolute_difference_in_changes_between_members_as_percent_of_their_mean_size": 13.9}, "rev-vdW-DF2 against r²SCAN+rVV10": {"on_each_member's_sign": {"agree": 3, "disagree": 0}, "on_each_pair's_order": {"agree": 3, "disagree": 0}, "mean_difference": -0.263, "mean_absolute_difference_as_percent_of_the_mean_size": 10.1, "mean_absolute_difference_in_changes_between_members_as_percent_of_their_mean_size": 69.4}, "RPBE against r²SCAN+rVV10": {"on_each_member's_sign": {"agree": 3, "disagree": 0}, "on_each_pair's_order": {"agree": 3, "disagree": 0}, "mean_difference": -0.73, "mean_absolute_difference_as_percent_of_the_mean_size": 28.1, "mean_absolute_difference_in_changes_between_members_as_percent_of_their_mean_size": 75.0}, "CCSD(T) on a cluster against r²SCAN+rVV10": {"on_each_member's_sign": {"agree": 2, "disagree": 0}, "on_each_pair's_order": {"agree": 0, "disagree": 0, "too_close_to_tell": 1}, "mean_difference": 0.07, "mean_absolute_difference_as_percent_of_the_mean_size": 2.8, "mean_absolute_difference_in_changes_between_members_as_percent_of_their_mean_size": 100.0}, "ωB97M-V on a cluster against r²SCAN+rVV10": {"on_each_member's_sign": {"agree": 2, "disagree": 0}, "on_each_pair's_order": {"agree": 1, "disagree": 0}, "mean_difference": 0.1, "mean_absolute_difference_as_percent_of_the_mean_size": 4.0, "mean_absolute_difference_in_changes_between_members_as_percent_of_their_mean_size": 50.0}}}]}